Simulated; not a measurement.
{"formula": "Rb2KNiBr6", "space_group": "P2_1/c", "property": "magnetic ordering temperature, exchange couplings and magnons", "method": {"name": "r²SCAN+U+rVV10 (U = 2.4 eV on Ni) fit to collinear orders' energies, with a classical Monte Carlo", "program": "The DFT code and UppASD 6.0.2", "known_error": "On oxides and fluorides with a U it was mostly too low, and came within a quarter of the measured ordering temperature for 7 of 9 in our first test but only 1 of 11 in a second, where it gave 0.1 to 2 times the measured one, and it was far too high for a ferromagnetic iodide."}, "notes": ["These values belong to the calculated collinear order, which may well not be the real one, and another order would have others.", "The couplings are from the energies of collinear orders, with the relaxed crystal held. 13 runs were made, in cells of up to 40 atoms. The k-meshes have 16 to 36 points.", "The Curie–Weiss temperature is much rougher than an ordering temperature, and can have the wrong sign where couplings compete.", "With the same couplings, quantum spins S would have mean-field and Curie–Weiss temperatures (S + 1)/S times as large as these classical ones.", "With a U the couplings and magnons may still be too strong. Classical spins order too low, which can hide that in the temperature.", "The remaining notes are on the crystal's structure and ground state.", "In our tests on five chlorides and bromides, the gap in r²SCAN with a U was up to 1.5 eV too narrow.", "r²SCAN+U+rVV10 can choose the wrong magnetic order, or give one to a crystal that really has none."], "caution": "Some of these results are doubtful; see the notes after them.", "structure": {"cell": {"a": 6.704, "b": 8.402, "c": 13.17, "beta": 118.48}, "sites": [["Rb", "4e", 0.2985, 0.0804, 0.7606], ["K", "2a", 0, 0, 0], ["Ni", "2d", 0.5, 0, 0.5], ["Br", "4e", 0.2354, 0.0253, 0.2755], ["Br", "4e", 0.1709, 0.6255, 0.0155], ["Br", "4e", 0.4204, 0.2156, 0.0326]], "relaxed_in": "r²SCAN+U+rVV10 (U = 2.4 eV on Ni)", "starting_structure": "a calculated one from the Alexandria database"}, "values": {"curie_temperature_K": null}, "ground_state": {"method": "r²SCAN+U+rVV10", "program": "dft", "energy_above_hull_meV_per_atom": 98, "magnetic_order": "ferromagnetic", "kind_of_order_is_decided_in_this_method": false}, "notes_on_the_results": {"notes": ["The fit is too poor for any of the figures below to be given as a value. Such a misfit comes from couplings of more than two spins, from orbitals that are filled differently in different orders, or from longer couplings than could be fitted.", "They are fitted to E = −Σ J e·e over pairs of unit vectors, so a positive J favours parallel spins. There are 4 couplings, out to 8.4 Å, which take in those of longer bonds. Of the couplings, 3 are too small to tell from none, and taken as none. The fit misses the energies by 35 meV per spin, where those energies span 170 meV per spin. The spins are Ni 1.0 μB, as their shares of the net moment when all are parallel.", "The chief couplings in meV, each with the first atom's number of such neighbours: Ni–Ni +59.0 (2 at 6.70 Å).", "All of one atom's couplings add up to: Ni +118 meV.", "In the model this order is stable against every small turn, so no spiral, canting or other order lies lower.", "In a classical Monte Carlo (UppASD) it orders at 9.6 K, against 457 K in mean field. Its couplings of over a twentieth of the strongest join the spins only into chains. The Monte Carlo's figure then rests on what little holds the order together, and on the shape of the sample that was simulated, so it isn't given as a value. Whether and where the real crystal orders would also depend on quantum fluctuations and on the anisotropy, which is left out. The Curie–Weiss temperature is +457 K for these classical spins.", "Magnons, by UppASD's linear spin-wave theory without anisotropy: their band is 472 meV wide, and some spins twist almost freely, at least in one direction, so no stiffness is given for the long waves.", "The remaining notes are on the crystal's structure and ground state.", "The crystal's relaxation moved far from the starting structure.", "The magnetic order is undecided, since the lowest states are too close to rank with confidence.", "The gap depends on the order: in r²SCAN+U+rVV10 and on the same k-points, another state, with opposed spins and no net moment, has a gap that is 0.06 eV wider."]}, "run_times": {"this_property": ["r²SCAN+U+rVV10 single point, 13 runs (spin-polarised): from 14 s (20 atoms, 36 k-points) to 51 s (40 atoms, 16 k-points) on 16 vCPUs, summing to 5.3 min.", "UppASD, classical Heisenberg Monte Carlo temperature scan with the model's ground state and spin waves (2 spins and 2 couplings per cell, supercells of some thousands of spins): 37 s on 16 vCPUs (AMD EPYC).", "Together these used 95 vCPU-minutes."]}}